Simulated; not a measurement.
{"material": "amorphous Ta₆₃Hf₂₇Ba₁₀ oxide", "family": "optical oxide films and glasses", "design": {"base": "Ta", "second": "Hf", "second_percent": 27, "third": "Ba", "third_percent": 10, "fourth": null, "fourth_percent": 0}, "nominal_atomic_percent": {"Ba": 3.11, "Hf": 8.4, "O": 68.9, "Ta": 19.6}, "method": "One cell of this glass, which learned potentials quenched from the melt and DFT then relaxed. One cell's values scatter about the glass's. Springs kept the hot anions from pairing. So fast a quench leaves more disorder than a real glass has, and the composition may really crystallise or unmix. VASP then calculated the cells in r²SCAN+rVV10 at one k-point, without spin. A cell counts as relaxed if no force is over 0.15 eV/Å. A learned potential proposes how the ions follow a strain or a field, and directions in which it slides are pinned. That can leave one cell's modulus a fifth too high. The moduli are Voigt's averages, an upper bound. Neighbours are counted within 1.32 times the cation's usual distance to its three nearest anions, and their means are over the cations. The mean bond length averages each kind of bond's median. The formation energy is from the elements' crystals and molecules, whose runs had their own cutoff and k-meshes, with no correction. The electrons' responses are plain r²SCAN's. The spectrum is of independent electrons on a finer mesh, with the empty bands raised by HSE06's shift. Tauc's line is fitted where α is 30,000 to 200,000 per cm, and no gap is given where it ends well below the cells' lowest transitions. The index is at 633 nm, from ε∞ in a finite field, with that spectrum's dispersion.", "check_against_measurements": {"summary": "Against measurements on dense films and bulk glasses of oxides and oxynitrides, this method's mean error, and its root-mean-square error in a change, were: density 1% low and 5% (45 cases); Young's modulus 18% low and 21% (29 cases); index 1% high and 3% (34 cases); dielectric constant κ 3% low and 37% (76 cases); Tauc gap 13% low and 23% (31 cases, and 1 with no value). Over amorphous materials of all sorts, they were 1% high and 2% for 50 bond lengths, and 1% high and 13% for 53 coordination numbers. No formation energy or thermal conductivity was compared.", "properties": {"density": {"bar": "met", "least_change_taken_as_resolved": "12%"}, "Young's modulus": {"bar": "missed, with an error in a change of 21% (23% among films), against a bar of 11% and 64% for predicting no change", "least_change_taken_as_resolved": "26%"}, "refractive index": {"bar": "missed, with an error in a change of 4.1% among films, against a bar of 3.5% and 19% for predicting no change", "least_change_taken_as_resolved": "7%"}, "dielectric constant κ": {"bar": "missed, with an error in a change of 37% (45% among films), against a bar of 15% and 90% for predicting no change", "least_change_taken_as_resolved": "57%"}, "Tauc gap": {"bar": "missed, with an error in a change of 23%, against a bar of 9% and 39% for predicting no change", "least_change_taken_as_resolved": "26%"}, "mean bond length": {"bar": "missed, with an error in a change of 2.7% among films, against a bar of 2% and 22% for predicting no change", "least_change_taken_as_resolved": "4%"}, "mean coordination number": {"bar": "missed, with an error in a change of 13% (15% among films), against a bar of 10% and 69% for predicting no change", "least_change_taken_as_resolved": "17%"}}}, "atoms_in_the_cell": {"Ba": 4, "Hf": 8, "O": 70, "Ta": 20}, "density_g_per_cm3": 7.519, "youngs_modulus_gpa": 89.513, "mean_coordination": 6.219, "mean_bond_length_angstrom": 2.153, "formation_energy_ev_per_atom": -3.253, "static_dielectric_constant": 15.537, "refractive_index": 2.006, "tauc_gap_ev": 5.046, "bulk_modulus_gpa": 82.148, "shear_modulus_gpa": 33.948, "electronic_dielectric_constant": 3.888, "hse06_gap_between_levels_at_gamma_ev": 5.091, "failures": [], "structure_from_the_learned_potential": {"cubic_cell_side_angstrom": 11.495, "positions_angstrom": {"Ba": [[0.442, 1.835, 6.033], [8.387, 8.085, 8.466], [2.577, 9.386, 5.924], [5.833, 1.98, 1.107]], "Hf": [[3.903, 0.842, 8.849], [2.831, 3.959, 9.998], [2.322, 9.168, 1.332], [11.443, 2.579, 2.281], [5.567, 8.181, 11.254], [4.493, 3.629, 6.807], [0.569, 6.007, 0.528], [10.698, 9.482, 0.057]], "O": [[10.449, 0.888, 8.365], [10.705, 3.154, 4.049], [9.597, 6.958, 4.372], [3.512, 7.548, 9.448], [2.099, 6.796, 6.524], [3.096, 1.891, 10.67], [3.073, 5.161, 8.305], [2.989, 9.805, 3.101], [4.828, 4.214, 10.551], [7.039, 3.198, 3.065], [11.416, 4.719, 2.021], [6.608, 3.829, 5.903], [10.42, 5.101, 10.971], [7.04, 0.756, 5.181], [3.079, 0.356, 5.245], [4.887, 1.288, 7.032], [6.653, 6.013, 4.088], [0.419, 5.441, 4.766], [7.769, 6.344, 6.626], [9.402, 10.565, 4.557], [1.912, 0.069, 9.431], [11.491, 6.015, 8.353], [7.296, 10.994, 2.788], [7.441, 4.223, 11.44], [5.953, 4.458, 8.093], [1.617, 1.819, 3.19], [10.649, 0.689, 2.447], [10.513, 9.475, 9.372], [9.603, 9.461, 1.981], [4.285, 5.231, 5.554], [7.384, 8.638, 3.487], [3.747, 10.312, 8.312], [9.583, 2.715, 1.314], [0.438, 9.694, 1.807], [7.76, 1.206, 10.755], [3.82, 9.368, 11.354], [7.146, 7.823, 0.927], [8.997, 4.577, 5.295], [7.781, 2.544, 7.965], [2.519, 4.578, 0.684], [4.481, 0.795, 3.173], [0.857, 3.43, 9.212], [7.706, 8.908, 5.934], [10.019, 3.778, 7.429], [0.8, 2.419, 0.432], [11.349, 11.49, 10.901], [9.703, 2.917, 10.02], [1.612, 5.8, 10.292], [1.477, 8.572, 8.418], [8.602, 9.986, 11.306], [6.298, 9.239, 9.602], [8.998, 5.269, 2.359], [6.205, 10.185, 0.553], [4.578, 6.912, 1.007], [0.852, 10.856, 4.208], [0.676, 10.816, 7.088], [3.495, 2.768, 8.404], [6.284, 6.701, 10.027], [2.363, 11.493, 1.238], [2.761, 5.974, 3.542], [4.722, 4.393, 2.515], [1.983, 7.177, 1.422], [4.759, 2.741, 4.857], [5.408, 0.454, 10.013], [2.336, 3.651, 6.015], [8.321, 5.106, 8.905], [5.443, 10.363, 5.061], [10.895, 7.548, 0.226], [8.097, 11.145, 8.759], [1.362, 9.378, 10.931]], "Ta": [[2.849, 9.267, 9.619], [1.835, 6.616, 8.503], [3.503, 5.658, 1.825], [6.458, 4.907, 9.857], [7.404, 10.436, 4.64], [5.098, 0.796, 5.183], [10.775, 10.577, 3.235], [10.245, 5.021, 3.971], [0.051, 10.916, 8.789], [9.146, 4.352, 0.753], [7.709, 9.461, 1.641], [2.335, 5.369, 5.298], [1.549, 0.885, 11.306], [7.0, 10.861, 10.29], [8.064, 4.402, 7.038], [7.856, 7.251, 4.877], [2.682, 0.243, 3.362], [10.751, 4.313, 9.075], [8.744, 1.535, 9.146], [5.961, 4.195, 4.049]]}}, "structure_relaxed_by_dft": {"cubic_cell_side_angstrom": 11.404, "positions_angstrom": {"Ba": [[0.394, 1.861, 5.998], [8.334, 7.995, 8.454], [2.725, 9.298, 5.875], [5.537, 2.012, 0.995]], "Hf": [[3.9, 0.868, 8.764], [2.695, 3.951, 9.865], [2.337, 9.117, 1.35], [11.332, 2.567, 2.355], [5.572, 8.073, 11.175], [4.407, 3.554, 6.712], [0.529, 5.974, 0.517], [10.61, 9.474, 0.094]], "O": [[10.401, 0.889, 8.331], [10.457, 3.236, 4.046], [9.648, 7.029, 4.113], [3.472, 7.509, 9.293], [2.041, 6.832, 6.464], [3.054, 1.919, 10.573], [2.957, 5.15, 8.185], [3.036, 9.714, 3.107], [4.698, 4.201, 10.378], [6.96, 3.123, 2.916], [0.089, 4.723, 2.12], [6.619, 3.697, 5.757], [10.333, 5.082, 10.875], [7.078, 0.67, 5.213], [3.131, 0.368, 5.269], [4.929, 1.339, 7.005], [6.577, 5.931, 3.964], [0.455, 5.439, 4.721], [7.521, 6.27, 6.678], [9.381, 10.404, 4.661], [1.926, 0.079, 9.342], [11.296, 6.062, 8.271], [7.231, 10.805, 2.865], [7.229, 4.044, 11.299], [5.909, 4.385, 7.944], [1.599, 1.821, 3.262], [10.562, 0.689, 2.633], [10.405, 9.411, 9.331], [9.562, 9.4, 2.018], [4.291, 5.21, 5.52], [7.369, 8.452, 3.513], [3.785, 10.271, 8.229], [9.563, 2.6, 1.285], [0.471, 9.66, 1.828], [7.719, 1.181, 10.715], [3.831, 9.256, 11.285], [7.145, 7.677, 0.914], [8.815, 4.961, 5.147], [7.714, 2.516, 7.922], [2.439, 4.537, 0.619], [4.521, 0.737, 3.191], [0.734, 3.452, 9.106], [7.745, 8.656, 5.906], [9.893, 3.778, 7.239], [0.802, 2.402, 0.509], [11.24, 0.041, 10.826], [9.537, 2.965, 9.992], [1.554, 5.819, 10.184], [1.428, 8.62, 8.404], [8.529, 9.898, 11.264], [6.236, 9.169, 9.544], [9.022, 5.178, 2.109], [6.158, 10.042, 0.616], [4.569, 6.78, 0.962], [0.936, 10.747, 4.231], [0.649, 10.73, 6.976], [3.343, 2.742, 8.276], [6.236, 6.624, 9.898], [2.41, 0.043, 1.275], [2.777, 6.0, 3.525], [4.589, 4.266, 2.469], [1.975, 7.133, 1.393], [4.692, 2.699, 4.792], [5.33, 0.463, 10.03], [2.317, 3.628, 5.921], [8.297, 5.04, 8.843], [5.433, 10.22, 5.133], [10.827, 7.546, 0.218], [7.993, 11.051, 8.698], [1.389, 9.417, 10.87]], "Ta": [[2.877, 9.253, 9.558], [1.77, 6.644, 8.418], [3.429, 5.601, 1.782], [6.357, 4.825, 9.727], [7.387, 10.197, 4.694], [5.17, 0.78, 5.151], [10.726, 10.442, 3.319], [10.249, 5.133, 3.782], [0.105, 10.78, 8.7], [9.008, 4.14, 0.557], [7.666, 9.313, 1.7], [2.356, 5.378, 5.269], [1.54, 0.883, 11.245], [6.944, 10.782, 10.285], [7.961, 4.376, 6.924], [7.899, 6.972, 4.847], [2.685, 0.242, 3.405], [10.545, 4.371, 8.933], [8.687, 1.493, 9.079], [5.905, 4.117, 3.94]]}}, "run_times": ["melt and quench on the learned potential PET-MAD-S 1.6 (with VASP's single points, to correct its pressure), 6 runs (100 to 103 atoms): 7,347 to 13,250 s each on 4 vCPUs (AMD EPYC).", "r²SCAN+rVV10 relaxation in VASP, 6 runs (100 to 103 atoms): 678 to 1,266 s each on 16 vCPUs (AMD EPYC, Intel Xeon).", "r²SCAN response to a field in VASP, 4 runs (100 to 103 atoms): 1,302 to 4,311 s each on 16 vCPUs (AMD EPYC, Intel Xeon).", "r²SCAN+rVV10 force constants in VASP, 4 runs (100 to 103 atoms): 511 to 1,373 s each on 16 vCPUs (AMD EPYC, Intel Xeon).", "r²SCAN+rVV10 elastic constants in VASP, 5 runs (100 to 103 atoms): 1,520 to 2,696 s each on 16 vCPUs (AMD EPYC, Intel Xeon).", "HSE06 levels in VASP, 4 runs (100 to 103 atoms): 309 to 557 s each on 16 vCPUs (AMD EPYC, Intel Xeon).", "r²SCAN optical spectrum in VASP, 4 runs (100 to 103 atoms): 574 to 1,012 s each on 16 vCPUs (Intel Xeon).", "r²SCAN+rVV10 elastic constants in VASP, with no result: 1,485 s on 16 vCPUs (AMD EPYC)."]}